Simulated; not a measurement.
{"material": "amorphous SiO₂/largely crystalline HfO₂ with an oxide layer of Li", "family": "dipole layers between amorphous silica and largely crystalline hafnia", "design": {"dopant": "Li", "codopant": null, "share": 50}, "added_cations_1e14_per_cm2": {"Li": 7.26}, "method": "Learned potentials made this structure. NEP89 quenched the two films, and PET-MAD relaxed them, and then, with every mass set to 25 u, melted the middle of the stack at 5000 K, held it at 3200 K for 4.5 ps, cooled it to 1400 K in 9 ps and then to 100 K, and relaxed it. r²SCAN at 500 eV (PAW, Γ point, dipole correction) then relaxed it for up to 12 steps, towards 0.12 eV/Å. Atoms tagged 0 stayed where the potentials put them, and those tagged 2 moved as one body. The undoped stacks' and crystalline oxides' values were calculated beforehand in the DFT code, with the same PAW files. A threshold shift is the vacuum step of a blank, which is the same stack with a layer of HfO₂, less this stack's.", "check_against_measurements": "This method missed its check: for six elements, differences between mean shifts were 0.32 V off, where 0.25 was allowed and predicting no change gives 0.44. That supports a large change's direction, and not its size. The other quantities are unchecked. No measured shift was compared for Li.", "limits": "There is no silicon channel, gate metal or fixed charge, and the layer was put at the interface by hand. The potentials have no explicit long-range electrostatics. PET-MAD's energies favour large dipoles more than r²SCAN's do, so it probably exaggerates differences between layers. The slab's free faces can set its gap. The melt's height is fixed by an assumed volume for each oxide, which the added thickness mostly repeats.", "note": "This is one small glass. Its step scatters from glass to glass by 0.6 to 1.2 V, depending on the layer, so only the mean of many is a prediction. A state's shares are as the DFT code divides it among the atoms, and another division would give other shares.", "zero_of_the_shifts": "The blank only adds HfO₂ to HfO₂, which should shift nothing, yet its vacuum step lies 0.26 ± 0.05 V from that of the stack with no layer, for an unknown cause. So the zero of these shifts is unsure by about that much, and those from the blank were mostly more negative than the measured ones.", "threshold_shift_of_all_cells_V": {"mean": -0.852, "standard_error": 0.079, "cells": 126, "mean_from_the_stack_with_no_layer": -0.586}, "r2SCAN": {"vacuum_step_hafnia_less_silica_eV": -0.132, "slab_gap_eV": 3.895, "highest_filled_state_shares": {"O": 0.96, "Si": 0.0, "Hf": 0.04, "Li": 0.0}, "lowest_empty_state_shares": {"O": 0.56, "Si": 0.09, "Hf": 0.27, "Li": 0.08}, "threshold_shift_V": -1.476, "largest_force_left_eV_per_angstrom": 0.091, "dopants": {"Li": {"effective_coordination_number": 2.89, "oxygen_bond_angstrom": 1.939, "share_of_its_oxygens_on_Si": 0.64, "share_of_its_oxygens_on_Hf": 0.68}}, "Si_O_Si_bridges": 40, "oxygens_on_one_Si": 16, "O_O_bonds": 0}, "structure_from_the_learned_potentials": {"cell_angstrom": [10.5, 10.5, 27.0], "elements": "O O O Si O Si O Si O O O Si Si O Si O Si O O Si O O O Si Si O O O Si Si O Si O Si O Si O Si O Si O O Si O Si O O O O Si O O O O O O O O O O Si O Si O Si O O O O O Si O Hf Hf O Hf O O O O O O Hf O Hf Hf O Hf O Hf O O O O O Hf Hf Hf O O Hf O Hf O O O O Hf Hf O O O Hf O O O Hf O O Hf O O O Hf O O O O O O Hf O Hf O O O Hf O O Hf O O Hf O Li O Li Li Li O O Li Li Li Li O", "tags": "111010011010001111101001000000111001010101100100101101010011110010001110222112122122121111221112111212121121212122121122212221212111212212121221111111111111", "positions_angstrom": [[2.705, 5.698, 9.784], [3.724, 3.158, 9.864], [4.713, 0.681, 9.783], [3.048, 6.274, 8.32], [5.845, 5.736, 9.754], [3.704, 4.766, 5.854], [3.866, 1.414, 7.365], [4.768, 2.156, 10.58], [0.317, 8.605, 11.883], [5.513, 8.206, 5.24], [7.169, 4.954, 12.04], [8.765, 9.824, 6.172], [5.03, 0.634, 8.182], [2.208, 0.648, 5.416], [1.264, 7.508, 12.579], [4.471, 1.758, 12.109], [5.635, 7.138, 8.917], [8.325, 8.38, 11.152], [8.319, 1.468, 9.756], [8.962, 6.721, 6.364], [3.808, 0.017, 14.355], [8.94, 5.704, 7.643], [10.147, 10.12, 5.328], [7.213, 7.057, 14.048], [7.987, 1.631, 8.159], [7.657, 6.452, 5.393], [0.04, 3.918, 8.801], [5.44, 9.821, 7.29], [5.764, 9.775, 5.683], [8.961, 4.293, 8.44], [2.846, 7.908, 12.615], [6.731, 8.607, 11.512], [0.886, 1.425, 9.208], [3.611, 1.467, 5.764], [2.461, 5.691, 5.252], [7.711, 4.068, 17.095], [8.666, 0.412, 7.362], [8.717, 1.627, 11.327], [1.766, 6.825, 7.498], [1.069, 10.254, 9.012], [6.324, 6.992, 7.437], [8.163, 4.535, 9.795], [3.012, 4.382, 10.688], [6.371, 1.542, 8.232], [6.106, 6.777, 5.832], [9.298, 0.193, 11.837], [8.414, 3.063, 7.51], [5.112, 5.533, 5.428], [2.265, 9.716, 9.839], [1.471, 6.856, 5.889], [5.98, 8.294, 10.065], [10.124, 9.613, 9.543], [4.819, 0.511, 5.088], [6.535, 5.651, 14.562], [8.879, 8.308, 6.769], [6.115, 3.087, 10.49], [3.632, 4.993, 7.475], [3.628, 3.132, 5.442], [6.368, 7.483, 12.66], [9.959, 2.671, 11.162], [9.667, 9.339, 11.038], [8.043, 3.349, 15.676], [1.202, 9.896, 5.834], [1.726, 8.403, 5.355], [6.72, 4.581, 10.539], [1.096, 9.805, 7.439], [4.09, 7.516, 8.518], [7.354, 10.024, 5.356], [7.751, 2.128, 12.524], [1.573, 3.625, 10.899], [0.542, 2.821, 9.915], [10.402, 6.494, 5.622], [4.128, 9.341, 21.478], [9.385, 9.336, 21.49], [5.275, 0.588, 21.912], [10.496, 9.386, 17.511], [3.759, 4.77, 12.034], [0.349, 2.336, 20.094], [9.542, 4.166, 13.722], [5.601, 5.84, 20.093], [5.271, 4.09, 21.907], [6.913, 8.063, 15.289], [4.124, 5.837, 21.478], [8.131, 2.336, 19.907], [5.538, 0.79, 13.612], [1.466, 0.588, 20.376], [9.126, 3.983, 17.941], [2.891, 8.733, 14.616], [0.731, 7.561, 18.252], [9.577, 6.306, 18.133], [0.352, 9.337, 20.095], [8.126, 5.839, 19.906], [5.74, 2.73, 14.203], [7.382, 5.656, 17.171], [3.64, 2.603, 16.359], [1.461, 7.586, 20.372], [5.599, 1.59, 16.96], [2.426, 0.916, 16.587], [6.276, 9.999, 12.17], [2.835, 0.592, 21.851], [7.416, 3.795, 13.75], [0.028, 7.582, 21.905], [2.627, 4.29, 16.749], [5.271, 7.588, 21.909], [0.763, 2.2, 16.235], [6.663, 0.404, 18.138], [8.089, 0.588, 21.869], [5.631, 6.635, 16.487], [4.126, 2.337, 21.48], [1.686, 9.592, 16.066], [2.874, 5.834, 19.889], [6.422, 0.42, 15.512], [1.462, 4.086, 20.373], [2.88, 9.348, 19.89], [6.46, 3.292, 17.764], [5.606, 9.341, 20.098], [10.295, 2.272, 18.012], [4.178, 5.423, 17.046], [2.831, 4.089, 21.846], [9.383, 2.333, 21.49], [0.346, 5.835, 20.09], [6.007, 8.106, 17.754], [8.086, 7.588, 21.863], [6.716, 4.088, 20.389], [0.028, 4.085, 21.908], [1.766, 4.848, 15.068], [2.878, 2.335, 19.889], [4.183, 7.562, 15.306], [2.832, 7.59, 21.841], [1.337, 0.618, 18.235], [7.468, 9.422, 16.889], [9.972, 5.989, 16.272], [9.38, 5.834, 21.489], [4.112, 0.326, 17.41], [8.085, 4.087, 21.863], [8.135, 9.345, 19.908], [0.083, 5.72, 14.486], [0.032, 0.585, 21.91], [9.297, 9.493, 15.903], [6.72, 0.589, 20.393], [0.982, 7.718, 14.221], [5.605, 2.338, 20.099], [6.716, 7.589, 20.39], [8.767, 8.089, 17.864], [9.716, 8.608, 14.396], [0.649, 6.037, 12.342], [0.242, 4.112, 12.176], [4.498, 9.342, 18.499], [4.204, 3.412, 13.215], [9.344, 0.555, 17.909], [1.329, 3.947, 18.24], [4.276, 6.47, 12.628], [3.829, 9.518, 10.501], [9.892, 2.816, 15.068], [8.903, 6.339, 11.908], [8.791, 6.969, 13.715]]}, "structure_after_r2SCAN": {"cell_angstrom": [10.5, 10.5, 27.0], "elements": "O O O Si O Si O Si O O O Si Si O Si O Si O O Si O O O Si Si O O O Si Si O Si O Si O Si O Si O Si O O Si O Si O O O O Si O O O O O O O O O O Si O Si O Si O O O O O Si O Hf Hf O Hf O O O O O O Hf O Hf Hf O Hf O Hf O O O O O Hf Hf Hf O O Hf O Hf O O O O Hf Hf O O O Hf O O O Hf O O Hf O O O Hf O O O O O O Hf O Hf O O O Hf O O Hf O O Hf O Li O Li Li Li O O Li Li Li Li O", "tags": "111010011010001111101001000000111001010101100100101101010011110010001110222112122122121111221112111212121121212122121122212221212111212212121221111111111111", "positions_angstrom": [[2.673, 5.692, 9.77], [3.711, 3.176, 9.815], [4.69, 0.683, 9.769], [3.048, 6.274, 8.32], [5.805, 5.705, 9.708], [3.704, 4.766, 5.854], [3.866, 1.414, 7.365], [4.733, 2.165, 10.55], [0.32, 8.596, 11.869], [5.513, 8.206, 5.24], [7.117, 4.951, 11.987], [8.765, 9.824, 6.172], [5.03, 0.634, 8.182], [2.208, 0.648, 5.416], [1.287, 7.435, 12.438], [4.414, 1.767, 12.066], [5.628, 7.125, 8.905], [8.343, 8.382, 11.088], [8.309, 1.431, 9.743], [8.962, 6.721, 6.364], [3.814, -0.052, 14.179], [8.94, 5.704, 7.643], [10.147, 10.12, 5.328], [7.25, 7.035, 13.961], [7.987, 1.631, 8.159], [7.657, 6.452, 5.393], [0.04, 3.918, 8.801], [5.44, 9.821, 7.29], [5.764, 9.775, 5.683], [8.961, 4.293, 8.44], [2.865, 7.863, 12.435], [6.753, 8.598, 11.446], [0.894, 1.427, 9.164], [3.611, 1.467, 5.764], [2.461, 5.691, 5.252], [7.676, 3.947, 16.95], [8.666, 0.412, 7.362], [8.713, 1.592, 11.304], [1.766, 6.825, 7.498], [1.08, 10.261, 9.004], [6.324, 6.992, 7.437], [8.145, 4.529, 9.781], [2.998, 4.378, 10.672], [6.371, 1.542, 8.232], [6.106, 6.777, 5.832], [9.317, 0.177, 11.828], [8.414, 3.063, 7.51], [5.112, 5.533, 5.428], [2.273, 9.734, 9.837], [1.471, 6.856, 5.889], [6.016, 8.279, 10.008], [10.139, 9.619, 9.522], [4.819, 0.511, 5.088], [6.547, 5.625, 14.449], [8.879, 8.308, 6.769], [6.094, 3.069, 10.449], [3.632, 4.993, 7.475], [3.628, 3.132, 5.442], [6.393, 7.49, 12.594], [9.953, 2.634, 11.124], [9.68, 9.33, 11.012], [8.036, 3.214, 15.545], [1.202, 9.896, 5.834], [1.726, 8.403, 5.355], [6.684, 4.566, 10.497], [1.096, 9.805, 7.439], [4.09, 7.516, 8.518], [7.354, 10.024, 5.356], [7.71, 2.078, 12.47], [1.577, 3.587, 10.888], [0.546, 2.805, 9.894], [10.402, 6.494, 5.622], [4.005, 9.173, 21.223], [9.262, 9.168, 21.235], [5.152, 0.42, 21.657], [10.542, 9.183, 17.284], [3.751, 4.748, 12.017], [0.225, 2.168, 19.838], [9.507, 4.12, 13.572], [5.477, 5.672, 19.838], [5.148, 3.922, 21.652], [6.953, 8.019, 15.207], [4.001, 5.669, 21.222], [8.008, 2.168, 19.652], [5.56, 0.768, 13.515], [1.343, 0.42, 20.12], [9.065, 3.83, 17.814], [2.944, 8.646, 14.436], [0.741, 7.362, 17.999], [9.521, 6.114, 17.944], [0.228, 9.17, 19.84], [8.003, 5.671, 19.651], [5.704, 2.712, 14.145], [7.399, 5.544, 16.983], [3.561, 2.531, 16.182], [1.337, 7.418, 20.116], [5.523, 1.502, 16.803], [2.357, 0.828, 16.365], [6.284, 10.006, 12.052], [2.711, 0.424, 21.596], [7.372, 3.769, 13.67], [-0.095, 7.414, 21.65], [2.608, 4.236, 16.593], [5.147, 7.42, 21.653], [0.622, 1.989, 15.98], [6.564, 0.315, 17.964], [7.966, 0.42, 21.613], [5.654, 6.554, 16.344], [4.002, 2.169, 21.225], [1.736, 9.448, 15.882], [2.75, 5.666, 19.633], [6.401, 0.375, 15.366], [1.339, 3.918, 20.118], [2.756, 9.181, 19.635], [6.388, 3.227, 17.608], [5.483, 9.173, 19.843], [10.165, 2.059, 17.756], [4.17, 5.366, 16.86], [2.708, 3.921, 21.591], [9.259, 2.165, 21.235], [0.222, 5.667, 19.835], [6.05, 7.969, 17.656], [7.962, 7.42, 21.608], [6.593, 3.92, 20.134], [-0.096, 3.917, 21.652], [1.802, 4.715, 14.86], [2.755, 2.168, 19.634], [4.252, 7.455, 15.056], [2.708, 7.422, 21.585], [1.216, 0.471, 17.985], [7.561, 9.354, 16.836], [9.976, 5.763, 16.107], [9.257, 5.666, 21.234], [4.025, 0.239, 17.221], [7.961, 3.919, 21.608], [8.011, 9.178, 19.652], [0.112, 5.626, 14.34], [-0.091, 0.417, 21.655], [9.362, 9.323, 15.699], [6.597, 0.421, 20.137], [1.048, 7.577, 14.091], [5.482, 2.17, 19.844], [6.592, 7.421, 20.135], [8.807, 7.93, 17.668], [9.786, 8.547, 14.152], [0.623, 5.997, 12.147], [0.205, 4.08, 12.087], [4.417, 9.205, 18.258], [4.098, 3.368, 13.235], [9.199, 0.321, 17.661], [1.243, 3.766, 17.98], [4.334, 6.41, 12.694], [3.78, 9.585, 10.639], [9.846, 2.676, 14.808], [8.933, 6.25, 11.812], [8.817, 6.917, 13.601]]}, "run_times": ["melt and quench of 2 cells with the learned potential PET-MAD, 64 runs (156 atoms): 1,979 to 5,468 s each on 4 vCPUs (AMD EPYC, Intel Xeon).", "r²SCAN relaxation, 126 runs (156 atoms): 79 to 797 s each on 16 vCPUs (AMD EPYC, Intel Xeon).", "HSE06 single point, 4 runs (156 atoms): 360 to 636 s each on 16 vCPUs (AMD EPYC, Intel Xeon)."]}